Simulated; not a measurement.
{"formula": "LaCuSi", "space_group": "I4_1md", "property": "plasma frequency and Fermi velocity", "method": {"name": "r²SCAN", "program": "The DFT code and BoltzTraP2 26.3.1", "known_error": "In our tests on 28 metals, its plasma frequencies missed the measured ones by 13% in the median and were mostly too high, most of all in the magnets Fe and FeSn, at 1.7 and 2.6 times the measured."}, "notes": ["BoltzTraP2 interpolated the bands from 387 irreducible k-points. The sums over the Fermi surface are at 300 K, without spin–orbit coupling. The plasma frequency is Drude's, unscreened. All electrons are taken to have one mean free path λ, which isn't calculated. Correlations that make electrons heavier are left out."], "values": {"plasma_frequency_eV": 2.06, "rms_fermi_velocity_1e5_m_per_s": 2.14, "resistivity_times_mean_free_path_1e-16_ohm_m2": 28.4, "lowest_plasma_frequency_eV": 1.92, "highest_plasma_frequency_eV": 2.32, "resistivity_times_mean_free_path_along_best_axis_1e-16_ohm_m2": 26.6, "resistivity_times_mean_free_path_along_worst_axis_1e-16_ohm_m2": 29.3}, "structure": {"cell": {"a": 4.211, "c": 14.46}, "sites": [["La", "4a", 0, 0, 0], ["Cu", "4a", 0, 0, 0.4135], ["Si", "4a", 0, 0, 0.5818]], "relaxed_in": "r²SCAN", "starting_structure": "a calculated one from the Alexandria database"}, "ground_state": {"method": "r²SCAN", "program": "dft", "energy_above_hull_meV_per_atom": 22, "magnetic_order": "none"}, "notes_on_the_results": {"notes": ["The plasma frequency is 1.92 eV in the ab plane and 2.32 along c, with a root mean square of 2.06. On their own k-mesh, these sums have 0.76 states per eV and atom at the Fermi level.", "The resistivity times λ is 29.3 × 10⁻¹⁶ Ω m² in the ab plane and 26.6 along c, with a harmonic mean of 28.4.", "The remaining notes are on the crystal's structure and ground state.", "The crystal lies 22 meV per atom above another structure of this formula, a measured one (COD 1542213) in space group P6_3/mmc."]}, "run_times": {"this_property": ["r²SCAN single point with band energies, 2 runs (6 atoms, 400 k-points): 38 s (bands at 65 k-points) and 57 s (bands at 161 k-points) on 4 vCPUs (Intel Xeon).", "r²SCAN single point with band energies, 3 runs (6 atoms, 400 k-points): from 10 s (bands at 320 k-points) to 15 s (bands at 387 k-points) on 16 vCPUs, summing to 37 s.", "BoltzTraP2, band interpolation and Boltzmann transport, 3 runs (6 atoms, 5 bands): from 5 s (65 irreducible k-points) to 5 s (387 irreducible k-points) on 4 vCPUs (AMD EPYC), summing to 15 s.", "Together these used 17 vCPU-minutes."]}}